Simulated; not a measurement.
{"formula": "Mg6SeS5", "space_group": "C2/m", "property": "elastic stiffness", "method": {"name": "r²SCAN, from the stresses under strains of about 1% with the atoms relaxed, at 0 K", "program": "dft", "known_error": "In our tests of r²SCAN on semiconductors and insulators without moments, the bulk modulus was typically 6% from the measured one (167 crystals), and the shear modulus 4%, mostly too high (57)."}, "notes": ["The constants are the independent ones, in Voigt's notation, with x along a and y in the plane of a and b.", "The first three moduli are a polycrystal's, as Hill's means of Reuss's and Voigt's bounds, and they give the sound speeds and the Debye temperature. The hydrostatic bulk modulus is a single crystal's, in the limit of zero pressure. The minimum conductivity is Cahill's estimate of what vibrations alone would carry in the same solid fully disordered, at high temperature, and isn't the crystal's.", "An elastically stable crystal can still have unstable vibrations.", "The remaining notes are on the crystal's structure and ground state.", "The gap in r²SCAN is typically 20 to 30% too narrow, by our tests."], "structure": {"cell": {"a": 6.431, "b": 11.138, "c": 6.429, "beta": 109.48}, "sites": [["Mg", "4i", 0.2569, 0, 0.7463], ["Mg", "8j", 0.245, 0.3293, 0.7474], ["Se", "2a", 0, 0, 0], ["S", "2d", 0, 0.5, 0.5], ["S", "4g", 0, 0.3336, 0], ["S", "4h", 0, 0.1667, 0.5]], "relaxed_in": "r²SCAN", "starting_structure": "a calculated one from the Alexandria database"}, "values": {"bulk_modulus_GPa": 77.0, "shear_modulus_GPa": 55.1, "young_modulus_GPa": 134, "poisson_ratio": 0.21, "elastically_stable": true, "elastic_constants_GPa": {"C11": 152, "C12": 40.6, "C13": 38.4, "C22": 152, "C23": 38.4, "C33": 155, "C44": 53.5, "C55": 53.6, "C66": 55.5, "C15": 3.1, "C25": -3.2, "C35": 0.0, "C46": -3.2}, "density_g_per_cm3": 2.95, "hydrostatic_bulk_modulus_GPa": 77.0, "bulk_modulus_bounds_GPa": [77.0, 77.0], "shear_modulus_bounds_GPa": [55.0, 55.2], "universal_anisotropy_index": 0.02, "bulk_over_shear_modulus": 1.4, "young_moduli_along_x_y_z_GPa": [135, 135, 139], "linear_compressibilities_along_x_y_z_per_TPa": [4.33, 4.34, 4.32], "longitudinal_sound_speed_km_per_s": 7.15, "transverse_sound_speed_km_per_s": 4.33, "mean_sound_speed_km_per_s": 4.78, "debye_temperature_K": 542, "minimum_lattice_thermal_conductivity_W_per_m_K": 1.3}, "ground_state": {"method": "r²SCAN", "program": "dft", "energy_above_hull_meV_per_atom": 9, "magnetic_order": "none"}, "run_times": {"this_property": ["r²SCAN relaxation in a fixed cell for the elastic constants, 8 runs (12 atoms, 100 k-points): from 6 s (2 steps) to 39 s (4 steps) on 16 vCPUs, summing to 2.1 min."]}}